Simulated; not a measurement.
{"material": "amorphous Ge₃₄Te₅₃Se₁₃", "nominal_atomic_percent": {"Ge": 34.0, "Se": 13.0, "Te": 53.0}, "how_its_cells_were_made": "A learned potential (a NEP) cooled 6 melts of about 100 atoms (starting temperature 1200 K) at 0.7 K/ps, under 0.3 GPa, and another, PET-MAD, annealed them. VASP, in r²SCAN+rVV10 without spin, then relaxed each glass's atoms and volume at 0 K. The melts were cooled under a load, which was chosen to bring six trial glasses near their measured densities. So fast a quench leaves more disorder than a real glass has, and the composition may really crystallise or unmix.", "cell": "Number 2 of 6. One cell's values scatter about the glass's.", "atoms_in_the_cell": {"Ge": 34, "Se": 13, "Te": 53}, "structure": {"method": "A learned potential's quench, last relaxed in r²SCAN+rVV10 by our DFT code.", "cubic_cell_side_angstrom": 14.79, "positions_angstrom": {"Ge": [[9.91, 8.62, 5.96], [1.44, 8.0, 2.64], [7.84, 4.5, 14.27], [0.51, 12.03, 11.66], [12.18, 10.88, 3.46], [9.76, 1.52, 3.49], [9.28, 13.78, 11.44], [0.28, 3.98, 8.64], [12.52, 13.8, 12.54], [11.11, 6.17, 13.34], [14.6, 5.61, 4.83], [13.2, 0.39, 2.78], [8.7, 5.01, 6.51], [5.4, 4.78, 8.92], [7.77, 1.39, 7.81], [0.76, 1.42, 11.08], [8.11, 11.48, 8.19], [3.0, 9.17, 12.75], [13.67, 8.53, 12.54], [12.21, 5.16, 7.35], [1.0, 12.95, 4.44], [4.63, 12.18, 6.11], [2.09, 3.85, 1.88], [3.92, 10.35, 0.01], [5.45, 8.86, 5.72], [1.7, 9.62, 5.97], [4.81, 13.1, 2.36], [0.41, 3.02, 4.97], [5.66, 2.58, 2.52], [12.7, 8.3, 1.4], [7.21, 0.26, 14.66], [4.65, 7.07, 10.98], [6.56, 2.06, 11.25], [0.07, 1.19, 14.65]], "Se": [[3.55, 6.29, 8.99], [13.01, 8.47, 3.73], [4.78, 9.45, 11.1], [13.53, 1.43, 12.45], [12.05, 4.96, 4.98], [1.78, 10.78, 3.89], [0.2, 13.65, 2.29], [5.82, 11.0, 4.47], [0.45, 5.56, 2.29], [1.21, 3.76, 10.81], [14.28, 12.51, 13.73], [1.85, 1.98, 3.33], [2.99, 12.36, 0.75]], "Te": [[13.58, 12.95, 9.88], [2.65, 0.43, 12.65], [6.14, 5.3, 6.47], [13.12, 1.17, 5.26], [4.62, 0.72, 0.96], [14.4, 6.45, 8.01], [9.48, 10.61, 4.19], [6.85, 7.52, 3.59], [13.01, 2.5, 1.38], [10.52, 14.21, 14.43], [6.13, 13.19, 8.02], [6.57, 14.32, 12.01], [2.47, 7.28, 5.09], [14.67, 10.67, 7.63], [12.22, 9.16, 7.07], [6.97, 5.92, 10.67], [7.64, 8.96, 7.55], [11.53, 6.02, 1.09], [12.73, 2.84, 8.44], [7.19, 12.46, 0.92], [8.7, 2.84, 9.96], [2.94, 12.83, 11.24], [5.68, 3.37, 13.33], [9.33, 6.41, 4.35], [13.33, 5.98, 12.02], [7.78, 14.57, 4.05], [8.81, 9.01, 1.92], [1.98, 2.72, 7.09], [4.01, 8.39, 1.69], [3.56, 10.41, 7.65], [9.71, 2.63, 6.29], [8.74, 11.26, 10.72], [0.92, 9.41, 11.06], [11.8, 9.9, 11.43], [10.05, 6.16, 8.44], [10.32, 12.45, 7.18], [4.45, 4.86, 2.29], [6.02, 1.68, 4.96], [4.68, 2.3, 9.45], [10.92, 13.83, 2.44], [11.28, 10.42, 0.82], [9.9, 14.71, 8.81], [3.12, 6.58, 13.02], [1.68, 3.36, 14.18], [0.49, 0.14, 8.79], [0.13, 8.81, 0.06], [6.26, 10.83, 13.66], [3.19, 14.23, 5.18], [7.4, 7.05, 14.34], [9.59, 8.2, 12.68], [13.87, 13.11, 6.21], [10.03, 3.81, 13.08], [8.09, 3.41, 1.94]]}}, "density": {"method": "The volume that VASP's r²SCAN+rVV10 gave after the learned potential's quench.", "known_error": "It was about 4% under the measured density in 32 chalcogenide glasses and films.", "g_per_cm3": 5.27}, "thermal_conductivity": {"method": "Calculated by the harmonic theory of Allen and Feldman, in r²SCAN+rVV10 without spin, by our plane-wave PAW DFT code. That relaxed the cell's atoms again at its volume, to 0.003 eV/Å, and found its force constants by perturbation theory, at 300 eV and Γ. They were interpolated to 4×4×4 wavevectors, with the long-ranged forces of the Born charges. A mode's diffusivity sums its couplings to the others by the heat flux, and we gave that sum's delta function a Gaussian's standard deviation of 0.31 meV, which is four spacings of the lower half of the modes. The modes have Bose–Einstein statistics, and the structure is frozen at every temperature. Anharmonicity, the long free paths of sound waves, any electrons' heat and a film's interfaces are left out.", "known_error": "It usually reads low, and it failed its check on changes. For about 35 chalcogenide glasses and films at room temperature, it gave a median of about 0.75 of the measured value, and 0.6 to 1.15 for eight in ten. Most bulk selenides read about 0.7, as did Ge₂Sb₂Te₅, the best-measured film, while one laboratory's films and two Te-rich glasses mostly read high. It followed the changes among bulk Ge–Ga–Se glasses, but among like tellurides it did worse than assuming none. Other temperatures are unchecked, and many such glasses soften or crystallise below 600 K.", "at_300_k_w_per_m_k": 0.138, "along_x_y_and_z_at_300_k_w_per_m_k": [0.137, 0.138, 0.138], "by_temperature_w_per_m_k": {"100 K": 0.129, "150 K": 0.134, "200 K": 0.136, "250 K": 0.137, "300 K": 0.138, "400 K": 0.138, "500 K": 0.139, "600 K": 0.139}}, "dielectric_response": {"method": "Perturbation theory in r²SCAN+rVV10 by our DFT code, on one shifted k-point, with the ions' part from the harmonic modes at Γ. One soft mode can dominate that part in a cell.", "known_error": "These weren't checked against measurements, and defect levels in a quenched cell's gap can inflate them. In 99 chalcogenide cells the electronic constant was a median 6% above that of a method in VASP, and the static one 9%. In this cell, the program warned that the k-points may be too few for this response.", "electronic_dielectric_constant": 15.4, "static_dielectric_constant": 27.0, "mean_born_charges_e": {"Ge": 2.25, "Se": -1.9, "Te": -0.98}}, "run_times": ["r²SCAN+rVV10 relaxation, perturbation theory with a field and Allen–Feldman sums in our DFT code (100 atoms): 1,156 s on 16 vCPUs (AMD EPYC)."]}